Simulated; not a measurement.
{"formula": "Sr2SF2", "space_group": "P-3m1", "property": "band gap", "method": {"name": "HSE06, without phonons or spin–orbit coupling, but for the values that name the coupling", "program": "dft"}, "structure": {"cell": {"a": 4.163, "c": 6.891}, "sites": [["Sr", "2d", "1/3", "2/3", 0.2573], ["S", "1a", 0, 0, 0], ["F", "2d", "1/3", "2/3", 0.6189]], "relaxed_in": "r²SCAN", "starting_structure": "a calculated one, made by putting other elements into a structure from the Materials Project or the Crystallography Open Database and relaxing it with the learned potential PET-OMat"}, "values": {"band_gap_eV": 4.62, "gap_type": "indirect, but nearly direct", "valence_top_at": "A", "conduction_bottom_at": "Γ", "least_direct_gap_eV": 4.65, "least_direct_gap_at": "Γ", "band_gap_with_spin_orbit_eV": 4.59}, "ground_state": {"method": "r²SCAN", "program": "dft", "energy_above_hull_meV_per_atom": 27, "band_gap_eV": 3.91, "magnetic_order": "none"}, "notes_on_the_results": {"notes": ["The gap with spin–orbit coupling is HSE06's, less the 0.03 eV that the coupling takes from the gap in r²SCAN on this structure."], "on_the_method": {"known_error": "In our tests on crystals other than halides to which it gave 4 to 6 eV, HSE06 missed 14 measured band gaps by 0.4 eV on average, nearly always too narrow, and 28 edges of absorption by as much, either way."}}, "run_times": {"this_property": ["HSE06 single point with band energies (5 atoms, 75 k-points, bands at 3 k-points): 7 s on 16 vCPUs (AMD EPYC).", "r²SCAN+SOC single point with band energies (5 atoms, 144 k-points, with a search for the band edges over many further k-points): 6 s on 16 vCPUs (AMD EPYC).", "Together these used 3.5 vCPU-minutes.", "Of these, the runs added for a study of the band edges with spin–orbit coupling (methods run: r²SCAN+SOC) used 96 vCPU-seconds.", "A calculation may also rest on runs that weren't added for it."]}}